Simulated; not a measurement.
{"formula": "PtGeS4", "space_group": "C2/m", "property": "electric field gradients and quadrupole couplings", "method": {"name": "r²SCAN+rVV10", "program": "dft", "known_error": "In our tests on 74 crystals, 83 quadrupole couplings of various elements lay typically 10% from the measured ones, and within 25% four times in five, though small ones can be far off."}, "notes": ["The gradients are for atoms at rest. Vzz is the tensor's principal value of largest size. A coupling is the size of eQVzz/h, for the isotope's tabulated quadrupole moment Q (Stone, IAEA, INDC(NDS)-0833, 2021). A site's number counts its element's sites in the structure's order.", "Spin–orbit coupling is left out, which can move the gradients at and beside Pt. In our tests it moved some heavy elements' by next to nothing, and Bi's in Bi₂Se₃ by over half.", "The remaining notes are on the crystal's structure and ground state.", "The gap in r²SCAN+rVV10 is typically 20 to 30% too narrow, by our tests."], "values": {"sites": {"Pt": {"Vzz_1e21_V_per_m2": null}, "Ge": {"Vzz_1e21_V_per_m2": -3.15, "asymmetry": 0.67, "isotope": "73Ge", "quadrupole_coupling_size_MHz": 14.9, "highest_NQR_line_MHz": 2.39}, "S1": {"Vzz_1e21_V_per_m2": -7.56, "asymmetry": 0.79, "Vzz_axis": "at 73° to its shortest bond (to Pt)", "isotope": "33S", "quadrupole_coupling_size_MHz": 12.7, "highest_NQR_line_MHz": 6.97}, "S2": {"Vzz_1e21_V_per_m2": -7.57, "asymmetry": 0.1, "Vzz_axis": "at 67° to its shortest bond (to Pt)", "isotope": "33S", "quadrupole_coupling_size_MHz": 12.7, "highest_NQR_line_MHz": 6.37}}}, "structure": {"cell": {"a": 11.443, "b": 3.477, "c": 5.988, "beta": 100.33}, "sites": [["Pt", "2a", 0, 0, 0], ["Ge", "2d", 0, 0.5, 0.5], ["S", "4i", 0.1191, 0, 0.3687], ["S", "4i", 0.3859, 0, 0.1257]], "relaxed_in": "r²SCAN+rVV10", "starting_structure": "a calculated one from the Alexandria database"}, "ground_state": {"method": "r²SCAN+rVV10", "program": "dft", "energy_above_hull_meV_per_atom": 12, "magnetic_order": "none"}, "notes_on_the_results": {"notes": ["In 10²¹ V/m², Vzz comes out as +4.85 (asymmetry 0.02) at Pt. That isn't given as a value, since it's what is left of large parts that cancel, on which our codes have disagreed.", "By Löwdin's projections, S1's p orbital along the axis of Vzz holds 1.61 electrons, and the two across it 1.42 each on average; S2's p orbital along the axis of Vzz holds 1.57 electrons, and the two across it 1.41 each on average. These counts move charge from anions to cations, so they compare only between sites with like neighbours, and to about 0.03 electron. In our tests an imbalance of under 0.2 electron followed the gradient poorly."]}, "run_times": {"this_property": ["r²SCAN+rVV10 single point with electric field gradients (6 atoms, 384 k-points): 13 s on 4 vCPUs (AMD EPYC).", "r²SCAN+rVV10 single point (6 atoms, 384 k-points): 19 s on 4 vCPUs (AMD EPYC).", "Together these used 2.1 vCPU-minutes."]}}